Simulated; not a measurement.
{"kind": "the pinning of a ferroelectric domain wall by a point defect", "material": "AlN", "phase": "wurtzite (P6₃mc), whose non-polar parent has flat hexagonal layers. That phase is assumed, and needn't be the stable one, nor switch in practice", "condition": "a bulk crystal strained across its polar axis, by +4% in both directions, with c relaxed, as in a film", "wall": "180° wall on (21-30), an IDB* with a kink every 2½ cells, whose step moves those kinks", "defect": "Mg in place of Al, with a charge of −1", "site": "at (0.333, 0.667, 0) of the non-polar parent's cell", "method": "Plane-wave PAW DFT at 0 K, with no applied field and no zero-point energy, in our DFT code, whose builds are named with the runs below. The main method is r²SCAN+rVV10, on whose forces the structures were relaxed. The periodic cell has 216 sites and two walls, and is 29 Å long. Its vectors are held at the clean cell's, midway through a step. The defect repeats every 8.5 Å along the wall, one to 83 Å², and every energy is for that area. A uniform background balances its charge, with no correction. Its images make a charged sheet, whose field can attract a wall that is more polarisable than a domain. One wall was put at 8 places, 1.1 Å apart. At each, the defect began on its own site, wherever the switching had carried that, and its diffusion wasn't searched. Deep in a domain the defect lies 8.8 Å or more from either wall. Each time DFT relaxed it, the learned potential PET-MAD then relaxed 11 shaken copies, and DFT tried the lowest other forms that it found, and those from the wall's other places, if any. A wall's stated distance leaves out any slide or lean of under a fifth of a step. At its lowest place, the host's moves and any empty site count from a clean cell whose wall lies only about there, which can shift them by 0.1 Å or more. A climbing elastic band joins each place to the next. It began on the clean wall's path, and on another too where PET-MAD found a lower one from other orders of the moving rows. The values in r²SCAN, PBEsol, LDA and HSE06 are single points on the main method's structures, stretched to each one's own lattice, which tend to agree better than separate relaxations would. Our DFT code's energies are on a shifted 2×2×1 k-mesh, at a cutoff of 540 eV (510 in HSE06). Its search for lower electronic states was on for each of those points, which were closed shells, without spin.", "numerical_checks": "For 55 cases in AlN, GaN and ZnO, a cell of 1.5 or 2 times the area, with longer columns, changed 54 bindings by 0.012 eV on average (7% of their mean size, and 0.15 eV at most, though some under 0.04 eV rose by half or more), and one by 0.22 eV, or 46% (GaN's N vacancy with a charge of +3, which took another form in the wider cell). But the barrier through the defect, less the clean wall's, fell in 46 of the 47 that have one, on average by about 100% of its mean size, and in nine enough to change its sign. For three defects in PbTiO₃, at 2.25 times the area, those two changes were 27% and 87%. For six at HfO₂'s Pbca wall, at twice the area, they were 7% and 104%, and for a charged vacancy the second changed sign. At another of HfO₂'s (010) walls three bindings fell by 8 to 38%, most for a charged vacancy that had held the wall partway through a step. So barriers, and such bindings, hold only for the cell that is named. Other walls of fluorites, and the niobates, hadn't been compared so. In 16 cases VASP's bindings on the same structures differed by 4% on average. Three times as many shaken copies changed none of 15 defects in AlN, HfO₂ and PbTiO₃ by over 1 meV, but shakes can miss a lower form altogether. Only fluorites can have had such starts, and the method says if they did. ", "series": ["The 180° wall on (21-30), an IDB* with a kink every 2½ cells, whose step moves those kinks, in AlN, a bulk crystal strained across its polar axis, by +4% in both directions, with c relaxed, as in a film, with a defect at (0.333, 0.667, 0) of the non-polar parent's cell, in a supercell of 216 sites, changing the defect", "The 180° wall on (21-30), an IDB* with a kink every 2½ cells, whose step moves those kinks, in AlN, with Mg in place of Al, with a charge of −1, at (0.333, 0.667, 0) of the non-polar parent's cell, changing the biaxial strain"], "lab_check": "No measured barrier or binding energy was found, nor any directly measured wall energy, so those are unchecked. The main method met five of six marks on walls' structure and gap, which were set beforehand. At GaN's (10-10) wall one domain's Ga layers lie 7.5 pm along c from the other's N layers, against a measured 8 ± 1 (7% less), and the wall expands by 4.7 pm, against 0 ± 4, which is the miss (1.7% of the planes' spacing; Labat et al., doi:10.1021/acsnano.5b03857). That plane is lower than (11-20), as is seen. The gap there is unchanged within 0.4%, where luminescence suggests a fall of 0.55% (arXiv:1607.04036). That met its mark only barely, so small changes of a gap shouldn't be trusted. In GaN with 31% Sc, the steps between facing columns are 2% larger for the metals, and 15% smaller for N, than those imaged in a film that its authors modelled at that share (arXiv:2312.08645).", "frame": "The wall lies in the xy plane, with the domain A above it and B below, and a step moves it upwards, so that B grows. From the non-polar parent, A's cations are shifted against its anions towards +x, and B's towards −x, and at a 90° wall both towards +z as well. A row is a line of atoms along x.", "meanings": "The binding energy is how far the lowest of the wall's places lies below the defect deep in the domain that it prefers. It's about zero or negative for a defect that repels the wall. The highest climb is the largest rise from any place to a later one as the wall passes, where steps beyond those calculated are taken to have the clean barrier.", "binding_energy_eV": {"r²SCAN+rVV10": 0.124, "r²SCAN": 0.119, "PBEsol": 0.125, "LDA": 0.13, "HSE06": 0.123}, "energy_deep_in_B_less_that_deep_in_A_eV": {"r²SCAN+rVV10": 0.0, "r²SCAN": 0.0, "PBEsol": 0.0, "LDA": -0.001, "HSE06": 0.0}, "clean_wall's_barrier_eV": {"r²SCAN+rVV10": 0.665, "r²SCAN": 0.678, "PBEsol": 0.581, "LDA": 0.598, "HSE06": 0.654}, "barrier_of_the_step_through_the_defect_upwards_and_downwards_eV": {"r²SCAN+rVV10": [0.538, 0.542], "r²SCAN": [0.555, 0.559], "PBEsol": [0.471, 0.475], "LDA": [0.479, 0.483], "HSE06": [0.537, 0.542]}, "highest_climb_to_pass_the_defect_upwards_and_downwards_eV": {"r²SCAN+rVV10": [0.845, 0.789], "r²SCAN": [0.852, 0.796], "PBEsol": [0.758, 0.706], "LDA": [0.779, 0.728], "HSE06": [0.833, 0.778]}, "agreement": "The methods agree on the sign of the defect's binding energy to the wall, and span 8% of the largest value. The methods agree on the sign of the barrier of the step through the defect, as the mean of its two directions, less the clean wall's, and span 14% of the largest value. The methods agree on the sign of the highest climb to pass the defect, in the harder direction, less the clean wall's barrier, and span 3% of the largest value.", "as_the_wall_passes": {"states": ["defect deep in A", "wall 3.5 Å below the defect", "top of band 1", "wall 2.5 Å below the defect", "top of band 2", "wall 1.4 Å below the defect", "top of band 3", "wall 0.4 Å below the defect", "top of band 4", "wall 0.7 Å above the defect", "top of band 5", "wall 1.8 Å above the defect", "top of band 6", "wall 2.8 Å above the defect", "top of band 7", "wall 3.9 Å above the defect", "defect deep in B"], "energies_eV": {"r²SCAN+rVV10": [0.0, -0.016, 0.649, 0.031, 0.627, -0.124, 0.543, -0.081, 0.457, -0.085, 0.661, 0.076, 0.721, 0.043, 0.665, -0.005, 0.0], "r²SCAN": [0.0, -0.017, 0.661, 0.031, 0.645, -0.119, 0.561, -0.074, 0.481, -0.079, 0.68, 0.077, 0.734, 0.044, 0.677, -0.005, 0.0], "PBEsol": [0.0, -0.012, 0.568, 0.029, 0.547, -0.126, 0.458, -0.087, 0.383, -0.092, 0.576, 0.068, 0.632, 0.038, 0.582, -0.004, 0.0], "LDA": [0.0, -0.012, 0.586, 0.029, 0.555, -0.13, 0.47, -0.092, 0.387, -0.096, 0.583, 0.069, 0.649, 0.039, 0.599, -0.005, -0.001], "HSE06": [0.0, -0.015, 0.638, 0.03, 0.622, -0.123, 0.534, -0.08, 0.457, -0.085, 0.656, 0.075, 0.71, 0.041, 0.655, -0.005, 0.0]}}, "in_r²SCAN+rVV10": {"clean_wall_energy_mJ_per_m2": 236, "single_domain": {"lattice_Å": {"a": 3.228, "c": 4.846}, "tensile_stress_GPa": {"a": 16.4, "c": 0.0}, "change_of_polarisation_as_the_wall_passes_by_Berry_phases_µC_per_cm2": 232.2}, "deep_in_A": {"Mg in place of Al": {"distances_to_the_nearest_counter_ions_Å": [2.08, 2.08, 2.08, 2.08, 2.87], "Bader_charge": 1.7}, "furthest_move_of_a_host_atom": "N, by 0.17 Å"}, "deep_in_B": {"Mg in place of Al": {"distances_to_the_nearest_counter_ions_Å": [2.08, 2.08, 2.08, 2.08, 2.87], "Bader_charge": 1.7}, "furthest_move_of_a_host_atom": "N, by 0.17 Å"}, "at_the_lowest_of_the_wall's_places": {"Mg in place of Al": {"distances_to_the_nearest_counter_ions_Å": [2.06, 2.07, 2.09, 2.16, 2.79], "Bader_charge": 1.7}, "furthest_move_of_a_host_atom": "N, by 0.17 Å"}}, "from_the_last_filled_level_to_the_first_empty_one_on_the_k-mesh_deep_in_A_deep_in_B_and_at_the_lowest_place_eV": {"about": "The charged sheet bends the bands across this cell, which can narrow these by 1 eV or more, and in a squat cell its images can widen them. So they're neither the crystal's gap nor a lone defect's level.", "r²SCAN+rVV10": [4.33, 4.33, 4.26], "HSE06": [5.09, 5.09, 5.02], "with_the_walls_and_no_defect": {"r²SCAN+rVV10": 4.87, "HSE06": 5.62}}, "structure_in_r²SCAN+rVV10": {"about": "The atoms within 3.9 Å of the defect at the lowest of the wall's places, in Å from it.", "atoms": ["Mg 0.000 0.000 0.000", "N -0.431 1.981 0.368", "N -0.432 -1.328 1.523", "N 0.025 -0.652 -1.980", "N 2.160 -0.018 -0.045", "Al 1.913 -0.627 -1.838", "N -2.790 0.003 0.010", "Al -2.292 1.850 0.338", "Al -2.294 -1.243 1.416", "Al 2.542 -1.219 1.362", "Al 2.545 1.797 0.312", "Al 0.123 2.448 2.096", "Al 0.120 -0.640 3.168", "Al 0.119 -3.058 1.062", "Al 0.108 3.080 -1.043", "Al -0.481 -2.419 -2.215", "Al -0.496 0.603 -3.247", "Al -2.883 -0.621 -1.829", "N -0.375 -3.643 -0.721", "N -0.394 1.207 3.519", "N 0.007 2.432 -2.902", "N 2.035 2.429 2.100", "N 2.033 -0.621 3.162", "N 2.030 -3.064 1.042", "N 2.047 3.046 -1.076"]}, "run_times": ["r²SCAN+rVV10 relaxation of the unit cell in our DFT code, with starts or steps proposed by the learned potential PET-MAD, and its Berry phases, 2 runs (4 atoms): 26 to 50 s each on 8 vCPUs (AMD EPYC).", "r²SCAN+rVV10 relaxations and elastic bands of a clean wall in our DFT code, with starts or steps proposed by the learned potential PET-MAD (108 atoms): 762 s on 8 vCPUs (AMD EPYC).", "r²SCAN+rVV10 single points in our DFT code, with a search for lower electronic states (108 atoms): 97 s on 8 vCPUs (AMD EPYC).", "r²SCAN+rVV10 relaxations and elastic bands of the clean wall in the defect's cell, in our DFT code, with starts or steps proposed by the learned potential PET-MAD (216 atoms): 2,131 s on 16 vCPUs (AMD EPYC).", "r²SCAN+rVV10 relaxations of the defect with the wall at one place, in our DFT code, with starts or steps proposed by the learned potential PET-MAD, 10 runs (216 atoms): 106 to 457 s each on 16 vCPUs (AMD EPYC, Intel Xeon).", "r²SCAN+rVV10 relaxations in our DFT code, where the defect's forms at the wall's places differed, from each other's: 9 s on 16 vCPUs (Intel Xeon).", "r²SCAN+rVV10 elastic bands of one step of the wall, in our DFT code, with starts or steps proposed by the learned potential PET-MAD, 7 runs (216 atoms): 609 to 2,549 s each on 16 vCPUs (AMD EPYC, Intel Xeon).", "r²SCAN+rVV10 single points in our DFT code, with a search for lower electronic states, 2 runs (216 atoms): 390 to 1,644 s each on 16 vCPUs (AMD EPYC, Intel Xeon).", "r²SCAN relaxation of the unit cell in our DFT code, with starts or steps proposed by the learned potential PET-MAD, and its Berry phases, 2 runs (4 atoms): 22 to 28 s each on 8 vCPUs (AMD EPYC).", "r²SCAN single points in our DFT code, with a search for lower electronic states, 2 runs (216 atoms): 291 to 929 s each on 16 vCPUs (AMD EPYC).", "PBEsol relaxation of the unit cell in our DFT code, with starts or steps proposed by the learned potential PET-MAD, and its Berry phases, 2 runs (4 atoms): 20 to 32 s each on 8 vCPUs (AMD EPYC).", "PBEsol single points in our DFT code, with a search for lower electronic states, 2 runs (216 atoms): 179 to 2,811 s each on 16 vCPUs (AMD EPYC, Intel Xeon).", "LDA relaxation of the unit cell in our DFT code, with starts or steps proposed by the learned potential PET-MAD, and its Berry phases, 2 runs (4 atoms): 17 to 19 s each on 8 vCPUs (AMD EPYC).", "LDA single points in our DFT code, with a search for lower electronic states, 2 runs (216 atoms): 158 to 2,656 s each on 16 vCPUs (AMD EPYC, Intel Xeon).", "HSE06 relaxation of the unit cell in our DFT code, with starts or steps proposed by the learned potential PET-MAD, 2 runs (4 atoms): 19 to 23 s each on 8 vCPUs (AMD EPYC).", "HSE06 single points in our DFT code, with a search for lower electronic states (216 atoms): 3,358 s on 16 vCPUs (AMD EPYC).", "HSE06 single points in our DFT code, with a search for lower electronic states (216 atoms): 218 s on one H100."]}